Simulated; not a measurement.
{"formula": "LaCoAl4", "space_group": "Pmma", "property": "phonon-limited electrical resistivity", "method": {"name": "Harmonic phonons and their coupling to the electrons by linear response in r²SCAN, without spin–orbit coupling, and then the Boltzmann equation, whose result our own script scales to the converged plasma energy", "program": "dft", "known_error": "In our tests it gave 0.35 to 1.6 times the measured resistivities of 37 compounds, and typically 0.85 times."}, "notes": ["The mesh of phonons stands for a supercell 11 Å wide. The electrons' smearing of 0.4 eV, with which the phonons were calculated, can hide a weak charge-density wave. For the sums over the Fermi surface, the phonons and their coupling were interpolated onto a much denser mesh.", "The resistivity that is given without an axis is the inverse of the conductivity's mean over directions, the mean free path is a mean too, and the plasma energy a root mean square."], "caution": "Some of these results are doubtful; see the notes after them.", "values": {"resistivity_300K_microohm_cm": 60, "resistivity_by_axis_300K_microohm_cm": {"a": 67, "b": 71, "c": 47}, "resistivity_rise_300K_percent_per_K": 0.38, "resistivity_77K_microohm_cm": 8.3, "resistivity_of_8nm_wire_along_best_of_three_axes_300K_microohm_cm": 110, "current_weighted_mean_free_path_300K_nm": 16, "drude_lifetime_300K_fs": 29, "electronic_thermal_conductivity_by_wiedemann_franz_300K_W_per_m_K": 12, "plasma_energy_eV": 1.7, "plasma_energy_by_axis_eV": {"a": 1.6, "b": 1.4, "c": 1.9}, "root_mean_square_fermi_speed_1e6_m_per_s": 0.33, "states_of_both_spins_at_fermi_level_per_eV_per_atom": 0.18, "electron_phonon_coupling_lambda": null, "transport_electron_phonon_coupling": 0.16, "phonon_energy_below_which_half_of_the_transport_coupling_lies_meV": 21, "phonon_energy_below_which_half_of_the_resistivity_at_77K_lies_meV": 13}, "structure": {"cell": {"a": 7.663, "b": 4.037, "c": 7.017}, "sites": [["La", "2e", 0.25, 0, 0.3899], ["Co", "2e", 0.25, 0, 0.8208], ["Al", "2a", 0, 0, 0], ["Al", "2f", 0.25, 0.5, 0.0449], ["Al", "4j", 0.072, 0.5, 0.7142]], "relaxed_in": "r²SCAN", "starting_structure": "a measured one from the Crystallography Open Database"}, "ground_state": {"method": "r²SCAN", "program": "dft", "energy_above_hull_meV_per_atom": 0, "magnetic_order": "none"}, "notes_on_the_results": {"notes": ["The density of states is averaged over much less than 0.1 eV, and a mean over that range differs from it.", "In μΩ cm, the resistivity is 1207 times the transport coupling, λ_tr, over the square of the plasma energy in eV, times 0.94 for how fully 300 K excites the phonons, and times 0.89 for the rest: the current favours the states that scatter least, and the bands change within kT of the Fermi level. The rise with temperature and the value at 77 K are by Ziman's formula, which at 77 K lay 10 to 80% above the full Boltzmann equation in our tests.", "The wire is a square one along c, the best of three directions at right angles, whose walls scatter every electron diffusely. Wires in other directions may differ: in our two tests on cubic metals, they gave up to 7% more in NiAl, and about twice as much in ReO₃.", "The mean free path isn't scaled to the converged plasma energy, and its convergence with the mesh for the Fermi surface wasn't checked. With an eighth of the points on the mesh for the Fermi surface, the resistivity comes out 2% higher, and changes by up to 8% along single directions, and the wire's differs by 9%. That is usually mostly the coarser mesh's own error, and no error bar. The full mesh's density of states is within 3% of the converged one. The phonons' own mesh wasn't refined. At q = (0.5, 0, 0), q = (0.5, 0, 0.5), q = (0.5, 0.5, 0) and q = (0.5, 0.5, 0.5) in the reciprocal axes of the cell that is given, where a distortion would double the primitive cell, the phonons are merely interpolated, so an instability there could be missed.", "λ comes out at 0.19, but isn't among the values, since it isn't shown to be converged with the meshes.", "The calculation of its superconductivity also tried meshes that this one didn't, and came to λ = 0.19."]}, "run_times": {"this_property": ["r²SCAN single point, 2 runs (12 atoms): 6 s (54 k-points) and 23 s (384 k-points) on 4 vCPUs (Intel Xeon 6975P-C).", "r²SCAN relaxation (12 atoms, 168 k-points, 4 steps): 24 s on 4 vCPUs (Intel Xeon Platinum 8259CL).", "r²SCAN DFPT electron–phonon coupling with its ground state, Boltzmann resistivity and Eliashberg equations (12 atoms, 216 k-points, 8-point q-mesh, 4,096-point fine k- and q-mesh): 1.8 h on 60 vCPUs (Intel Xeon).", "Together these used 106 vCPU-hours."]}}